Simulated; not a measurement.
{"material": "V₂B₃ on O-terminated diamond(111)", "family": "contacts to diamond", "design": {"semiconductor": "diamond", "face": "(111)", "contact": "V2B3", "termination": "O"}, "name": "V₂B₃ on O-terminated diamond(111)", "semiconductor": "diamond", "semiconductor_face": "(111)", "contact": "V2B3", "contact_structure": "relaxed from COD 1510956", "contact_space_group": "Cmcm", "spin": "none, so any magnetic order is left out", "terminating_element": "O", "segregated_element": null, "method": "Periodic cells of alternating semiconductor and contact, each with two interfaces and its own orientation of the contact, which takes the strain. The learned potential PET-MAD chose each cell's endings and arrangement. Our DFT code then relaxed all but the semiconductor's middle in r²SCAN (PAW, 480 eV). A barrier joins r²SCAN's Fermi level to the bulk's HSE06 band edges through the electrostatic potential in that middle, with spin–orbit coupling in the valence edge. It and the interface energy are means of the cell's two interfaces. The interface energy is against the bulk semiconductor and the strained contact, whose strain energy is the learned potential's, at the chemical potentials given, which are in the middle of any range that is left free, and against the pure element for any added atoms. That with no reservoir has each cell at the potentials that favour it least, of those that the two crystals allow. A relaxation has settled once its forces are under 0.12 eV/Å and the next step promises under 0.03 eV, or once they are under 0.35 eV/Å and two steps have gained under 0.03 eV.", "check_against_measurements": {"summary": "This method failed its comparison with measurements on such contacts. Against published hole barriers of 38 contacts on bare or terminated diamond, it was 0.62 eV off (root mean square), and 0.31 eV too high on average. The difference between two contacts or terminations was 0.66 eV off, which ties with the 0.67 eV of predicting none. Compounds and interface energies are unchecked. That comparison came before terminated faces were made to keep their order, and a rerun of most of those cases was no better. The calculated gap is 5.30 eV, against a measured 5.47 (as quoted by Baumann and Nemanich, Journal of Applied Physics 83, 2072, 1998). So these values are this method's, and aren't known to be a real contact's.", "properties": {}}, "notes": ["with one cell, the barrier is that of the arrangement found, and another search could give a different one", "the interface energy includes the added atoms' binding, against their own gas or crystal, so it can be negative", "every interface is clean and at 0 K; the search lets the outer 3 to 4 Å of each crystal mix, which for a reactive metal can take up most or all of the contact, as that may be only 11 Å thick", "the search is short and can miss the lowest arrangement, and the barriers have no image lowering or band bending", "the k-mesh is shifted to leave out the zone's centre, so states at a band's very edge aren't sampled; a negative barrier means that the Fermi level lies in the band, and its size is rough", "VASP supplied the band edges' small steps from the k-mesh to the true extrema, and the spin–orbit shift", "each face has one terminating atom for each of its outer atoms, and the search favoured arrangements that keep that layer on it under the contact"], "electron_barrier_eV": 3.77, "hole_barrier_eV": 1.53, "hse06_band_gap_eV": 5.3, "interface_energy_J_per_m2": -3.69, "interface_energy_with_no_reservoir_J_per_m2": -2.46, "values_are": "means over the cells", "cells_without_a_result": 0, "barrier_standard_error_eV": 0.52, "barrier_standard_error_is": "from the 0.52 eV by which such a contact's cells usually scatter", "chemical_potentials_against_the_elements_eV": {"C": 0.0, "V": -1.06, "B": -0.71}, "cells": [{"contact_face": "(010)", "contact_strains_percent": [3.1, -1.1], "area_angstrom2": 27.4, "formula": "C100B30O10V24", "electron_barrier_eV": 3.77, "hole_barrier_eV": 1.53, "interface_energy_J_per_m2": -3.69, "k_mesh": [6, 4, 1], "largest_force_eV_per_angstrom": 0.312, "relaxation_settled": true, "thickest_mixed_layer_angstrom": 0.0, "contact_atoms": 54, "contact_atoms_over_3.6_angstrom_from_the_semiconductors": 48, "structure_from_the_learned_potential": {"lattice_angstrom": [[0.0, 4.361, 0.0], [-6.294, -2.18, 0.0], [2.287, -0.222, 40.228]], "species": ["V", "V", "V", "B", "B", "B", "B", "B", "B", "V", "V", "V", "O", "O", "O", "O", "O", "C", "C", "C", "C", "C", "C", "C", "C", "C", "C", "C", "C", "C", "C", "C", "C", "C", "C", "C", "C", "C", "C", "C", "C", "C", "C", "C", "C", "C", "C", "C", "C", "C", "C", "C", "C", "C", "C", "C", "C", "C", "C", "C", "C", "C", "C", "C", "C", "C", "C", "C", "C", "C", "C", "C", "C", "C", "C", "C", "C", "C", "C", "C", "C", "C", "C", "C", "C", "C", "C", "C", "C", "C", "C", "C", "C", "C", "C", "C", "C", "C", "C", "C", "C", "C", "C", "C", "C", "C", "C", "C", "C", "C", "C", "C", "C", "C", "C", "C", "C", "O", "O", "O", "O", "O", "V", "V", "V", "B", "B", "B", "B", "B", "B", "V", "V", "V", "V", "V", "V", "B", "B", "B", "B", "B", "B", "V", "V", "V", "B", "B", "B", "B", "B", "B", "V", "V", "V", "B", "B", "B", "B", "B", "B", "V", "V", "V"], "cartesian_positions_angstrom": [[-5.657, 0.657, -13.716], [-1.453, 0.666, -13.693], [-3.542, 2.843, -13.685], [-5.643, -1.531, -13.042], [-3.56, 0.67, -13.01], [-1.459, 2.844, -12.936], [-4.596, -0.447, -12.164], [-0.402, 3.928, -12.154], [-2.515, 1.762, -12.142], [-0.26, 1.592, -11.206], [-4.741, 1.594, -11.211], [-2.501, -0.183, -11.148], [-5.081, -1.419, -9.901], [-6.23, 0.765, -9.901], [-1.284, 0.721, -9.868], [-3.731, 0.713, -9.868], [-2.505, 2.905, -9.842], [-5.047, -1.454, -8.5], [-6.279, 0.727, -8.503], [-1.261, 0.724, -8.475], [-3.765, 0.726, -8.473], [-2.511, 2.911, -8.472], [0.002, 1.457, -7.973], [-5.032, 1.454, -7.973], [-3.778, -0.728, -7.962], [-1.248, 3.634, -7.962], [-2.51, 1.454, -7.948], [0.009, 1.453, -6.428], [-5.03, 1.461, -6.426], [-3.772, -0.728, -6.42], [-1.248, 3.636, -6.422], [-2.508, 1.451, -6.414], [-5.029, 0.006, -5.911], [-1.246, 2.182, -5.91], [-6.288, -2.177, -5.91], [-3.768, 2.178, -5.906], [-2.509, -0.003, -5.906], [-5.032, 0.003, -4.371], [-3.778, 2.179, -4.369], [-2.518, 0.0, -4.372], [-6.288, -2.178, -4.374], [-1.255, 2.183, -4.37], [-5.033, -1.45, -3.853], [-2.518, 2.908, -3.854], [-3.773, 0.727, -3.852], [0.005, 2.912, -3.854], [-1.256, 0.726, -3.857], [-5.036, -1.454, -2.313], [-2.518, 2.907, -2.313], [-3.777, 0.727, -2.313], [0.0, 2.907, -2.313], [-1.259, 0.727, -2.313], [-3.777, -0.727, -1.799], [-1.259, 3.634, -1.799], [-2.518, 1.454, -1.799], [-5.036, 1.454, -1.799], [0.0, 1.454, -1.799], [-3.777, -0.727, -0.257], [-1.259, 3.634, -0.257], [-2.518, 1.454, -0.257], [-5.036, 1.454, -0.257], [0.0, 1.454, -0.257], [-2.518, 0.0, 0.257], [0.0, 4.361, 0.257], [-1.259, 2.18, 0.257], [-3.777, 2.18, 0.257], [-5.036, 0.0, 0.257], [-2.518, 0.0, 1.799], [0.0, 4.361, 1.799], [-1.259, 2.18, 1.799], [-3.777, 2.18, 1.799], [-5.036, 0.0, 1.799], [-1.259, 0.727, 2.313], [-5.036, -1.454, 2.313], [0.0, 2.907, 2.313], [-2.518, 2.907, 2.313], [-3.777, 0.727, 2.313], [-1.257, 0.728, 3.853], [-5.037, -1.452, 3.856], [0.0, 2.91, 3.856], [-2.519, 2.907, 3.854], [-3.776, 0.729, 3.853], [-1.261, 3.636, 4.365], [-3.776, -0.725, 4.366], [-0.001, 1.456, 4.369], [-5.033, 1.454, 4.368], [-2.516, 1.453, 4.363], [-1.255, 3.636, 5.903], [-5.029, 1.459, 5.903], [-6.293, -0.725, 5.906], [-2.515, 1.455, 5.899], [-3.778, -0.721, 5.905], [-5.038, 0.006, 6.421], [-2.515, 0.002, 6.42], [-6.288, -2.179, 6.418], [-3.771, 2.183, 6.42], [-1.258, 2.183, 6.419], [-2.519, 0.004, 7.96], [-5.036, 0.007, 7.963], [-6.292, -2.178, 7.958], [-3.774, 2.183, 7.962], [-1.26, 2.181, 7.96], [-6.296, 0.731, 8.474], [-1.257, 0.726, 8.468], [-2.519, 2.913, 8.47], [-3.774, 0.729, 8.477], [-5.033, -1.45, 8.475], [-6.294, 0.726, 10.012], [-1.259, 0.731, 9.999], [-2.525, 2.911, 10.009], [-3.776, 0.736, 10.023], [-5.045, -1.45, 10.022], [-2.509, 1.46, 10.522], [-1.261, 3.633, 10.517], [-0.012, 1.459, 10.528], [-5.027, 1.459, 10.543], [-3.794, -0.721, 10.538], [-1.265, 3.639, 11.888], [-2.487, 1.469, 11.916], [-0.034, 1.474, 11.92], [-4.976, 1.426, 11.944], [-3.835, -0.754, 11.94], [-1.269, 2.366, 13.193], [-3.506, 0.593, 13.254], [-5.317, -1.59, 13.256], [-1.255, 0.425, 14.19], [-3.366, 2.618, 14.202], [-5.468, 0.452, 14.211], [-2.309, -0.658, 14.981], [-0.208, 1.517, 15.055], [-4.419, 1.537, 15.089], [-0.226, 3.704, 15.731], [-2.314, 1.522, 15.74], [-4.406, -0.649, 15.763], [-2.312, -0.654, 17.39], [-0.217, 1.527, 17.395], [-4.413, 1.529, 17.403], [-0.218, 3.709, 18.053], [-4.412, -0.653, 18.062], [-2.314, 1.528, 18.056], [-1.266, 2.619, 18.984], [-5.464, -1.743, 18.987], [-3.361, 0.436, 18.986], [-1.266, 0.437, 19.851], [-5.462, 0.437, 19.851], [-3.363, 2.618, 19.852], [-1.265, 2.618, 20.71], [-5.462, -1.743, 20.711], [-3.363, 0.437, 20.711], [-0.216, 3.708, 21.564], [-4.413, -0.652, 21.563], [-2.314, 1.528, 21.562], [-0.216, 1.528, 22.422], [-4.413, 1.528, 22.422], [-2.314, -0.653, 22.422], [-0.216, 3.707, 23.289], [-4.415, -0.652, 23.287], [-2.313, 1.527, 23.286], [-1.264, 2.618, 24.22], [-5.462, -1.742, 24.217], [-3.364, 0.439, 24.211], [-5.464, 0.439, 24.884], [-3.363, 2.616, 24.87], [-1.264, 0.439, 24.878]]}, "structure_relaxed_in_r2scan": {"lattice_angstrom": [[0.0, 4.361, 0.0], [-6.294, -2.18, 0.0], [2.271, -0.204, 40.257]], "species": ["V", "V", "V", "B", "B", "B", "B", "B", "B", "V", "V", "V", "O", "O", "O", "O", "O", "C", "C", "C", "C", "C", "C", "C", "C", "C", "C", "C", "C", "C", "C", "C", "C", "C", "C", "C", "C", "C", "C", "C", "C", "C", "C", "C", "C", "C", "C", "C", "C", "C", "C", "C", "C", "C", "C", "C", "C", "C", "C", "C", "C", "C", "C", "C", "C", "C", "C", "C", "C", "C", "C", "C", "C", "C", "C", "C", "C", "C", "C", "C", "C", "C", "C", "C", "C", "C", "C", "C", "C", "C", "C", "C", "C", "C", "C", "C", "C", "C", "C", "C", "C", "C", "C", "C", "C", "C", "C", "C", "C", "C", "C", "C", "C", "C", "C", "C", "C", "O", "O", "O", "O", "O", "V", "V", "V", "B", "B", "B", "B", "B", "B", "V", "V", "V", "V", "V", "V", "B", "B", "B", "B", "B", "B", "V", "V", "V", "B", "B", "B", "B", "B", "B", "V", "V", "V", "B", "B", "B", "B", "B", "B", "V", "V", "V"], "cartesian_positions_angstrom": [[-5.639, 0.647, -13.73], [-1.446, 0.658, -13.713], [-3.53, 2.836, -13.709], [-5.641, -1.536, -13.051], [-3.544, 0.66, -13.025], [-1.446, 2.83, -12.974], [-4.582, -0.466, -12.177], [-0.397, 3.908, -12.169], [-2.503, 1.76, -12.157], [-0.245, 1.611, -11.206], [-4.746, 1.614, -11.209], [-2.496, -0.268, -11.171], [-5.082, -1.415, -9.891], [-6.234, 0.776, -9.895], [-1.283, 0.725, -9.869], [-3.724, 0.712, -9.87], [-2.494, 2.882, -9.821], [-5.04, -1.456, -8.496], [-6.268, 0.722, -8.504], [-1.26, 0.728, -8.479], [-3.756, 0.724, -8.48], [-2.508, 2.914, -8.462], [0.008, 1.451, -7.975], [-5.023, 1.452, -7.976], [-3.773, -0.728, -7.963], [-1.239, 3.634, -7.965], [-2.509, 1.458, -7.951], [0.004, 1.454, -6.428], [-5.025, 1.457, -6.431], [-3.776, -0.724, -6.424], [-1.246, 3.63, -6.425], [-2.508, 1.453, -6.414], [-5.032, 0.003, -5.908], [-1.249, 2.18, -5.904], [-6.286, -2.18, -5.91], [-3.77, 2.183, -5.906], [-2.509, -0.005, -5.908], [-5.04, -0.001, -4.364], [-3.779, 2.182, -4.364], [-2.522, -0.003, -4.364], [-6.295, -2.181, -4.365], [-1.261, 2.175, -4.366], [-5.038, -1.454, -3.853], [-2.517, 2.903, -3.854], [-3.781, 0.728, -3.855], [-0.006, 2.904, -3.855], [-1.262, 0.724, -3.853], [-5.036, -1.454, -2.313], [-2.518, 2.907, -2.313], [-3.777, 0.727, -2.313], [0.0, 2.907, -2.313], [-1.259, 0.727, -2.313], [-3.777, -0.727, -1.799], [-1.259, 3.634, -1.799], [-2.518, 1.454, -1.799], [-5.036, 1.454, -1.799], [0.0, 1.454, -1.799], [-3.777, -0.727, -0.257], [-1.259, 3.634, -0.257], [-2.518, 1.454, -0.257], [-5.036, 1.454, -0.257], [0.0, 1.454, -0.257], [-2.518, 0.0, 0.257], [0.0, 4.361, 0.257], [-1.259, 2.18, 0.257], [-3.777, 2.18, 0.257], [-5.036, 0.0, 0.257], [-2.518, 0.0, 1.799], [0.0, 4.361, 1.799], [-1.259, 2.18, 1.799], [-3.777, 2.18, 1.799], [-5.036, 0.0, 1.799], [-1.259, 0.727, 2.313], [-5.036, -1.454, 2.313], [0.0, 2.907, 2.313], [-2.518, 2.907, 2.313], [-3.777, 0.727, 2.313], [-1.259, 0.725, 3.85], [-5.037, -1.452, 3.854], [-0.006, 2.908, 3.854], [-2.522, 2.914, 3.855], [-3.776, 0.729, 3.853], [-1.262, 3.637, 4.368], [-3.78, -0.723, 4.372], [-0.003, 1.453, 4.367], [-5.037, 1.453, 4.366], [-2.515, 1.457, 4.362], [-1.264, 3.638, 5.907], [-5.042, 1.454, 5.908], [-6.302, -0.728, 5.908], [-2.519, 1.455, 5.904], [-3.785, -0.725, 5.913], [-5.045, -0.001, 6.423], [-2.524, 0.002, 6.418], [-6.299, -2.18, 6.417], [-3.78, 2.18, 6.416], [-1.262, 2.186, 6.414], [-2.524, 0.004, 7.959], [-5.038, -0.003, 7.968], [-6.298, -2.179, 7.955], [-3.779, 2.182, 7.959], [-1.257, 2.186, 7.953], [-6.292, 0.731, 8.474], [-1.262, 0.733, 8.462], [-2.522, 2.909, 8.47], [-3.778, 0.729, 8.478], [-5.04, -1.46, 8.479], [-6.283, 0.735, 10.014], [-1.26, 0.731, 9.996], [-2.521, 2.903, 10.011], [-3.773, 0.733, 10.02], [-5.037, -1.448, 10.022], [-2.512, 1.455, 10.532], [-1.261, 3.633, 10.513], [-0.006, 1.458, 10.529], [-5.012, 1.464, 10.544], [-3.789, -0.72, 10.537], [-1.275, 3.667, 11.872], [-2.483, 1.47, 11.92], [-0.043, 1.477, 11.917], [-4.977, 1.413, 11.938], [-3.827, -0.762, 11.936], [-1.264, 2.456, 13.22], [-3.518, 0.575, 13.25], [-5.314, -1.612, 13.252], [-1.258, 0.426, 14.198], [-3.365, 2.639, 14.21], [-5.474, 0.471, 14.219], [-2.315, -0.644, 15.014], [-0.217, 1.526, 15.067], [-4.415, 1.542, 15.093], [-0.231, 3.71, 15.75], [-2.315, 1.528, 15.753], [-4.417, -0.642, 15.769], [-2.319, -0.643, 17.394], [-0.219, 1.538, 17.398], [-4.416, 1.542, 17.41], [-0.221, 3.718, 18.065], [-4.417, -0.643, 18.068], [-2.317, 1.535, 18.065], [-1.271, 2.625, 18.996], [-5.467, -1.732, 18.998], [-3.366, 0.445, 18.995], [-1.269, 0.449, 19.842], [-5.468, 0.445, 19.845], [-3.368, 2.623, 19.846], [-1.268, 2.624, 20.717], [-5.468, -1.734, 20.717], [-3.367, 0.444, 20.717], [-0.221, 3.716, 21.576], [-4.416, -0.645, 21.576], [-2.316, 1.533, 21.576], [-0.221, 1.531, 22.452], [-4.415, 1.538, 22.447], [-2.316, -0.645, 22.448], [-0.219, 3.716, 23.298], [-4.418, -0.645, 23.298], [-2.316, 1.532, 23.296], [-1.269, 2.623, 24.229], [-5.466, -1.736, 24.229], [-3.366, 0.443, 24.226], [-5.465, 0.443, 24.901], [-3.368, 2.619, 24.885], [-1.27, 0.442, 24.897]]}}], "notes_on_the_results": {"notes": ["the search could add or remove atoms at the chemical potentials given, as if from a reservoir, and the interface energy includes what that gained; had the two crystals been their only source, with pure elements left over, the same cells would give −2.46 J/m², or less if those elements reacted in turn"]}, "run_times": ["structure search with the learned potential PET-MAD (164 atoms): 2,592 s on 16 vCPUs (AMD EPYC).", "r²SCAN relaxation in our DFT code (164 atoms): 129 s on 16 vCPUs (AMD EPYC).", "r²SCAN single point in our DFT code (164 atoms): 501 s on 16 vCPUs (AMD EPYC)."]}